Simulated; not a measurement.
{"formula": "LaInS3", "space_group": "Pnma", "property": "self-trapping of a carrier as a small polaron", "of": {"carrier": "electron"}, "method": {"name": "r²SCAN supercell at one k-point, searched from several distortions in PBEsol, with the carrier's self-interaction avoided by taking its energy from an orbital of the distorted, neutral cell and its forces from a run with a twentieth of it", "program": "VASP 6.6.1, with our DFT code for the permittivities", "known_error": "In 34 cases in oxides and halides, of which only three were free holes, it agreed with measurement on whether a carrier traps itself."}, "notes": ["Only a few of the crystal's bonds and sites were distorted, so a trap elsewhere isn't ruled out.", "The remaining notes are on the crystal's structure and ground state.", "The gap in r²SCAN is typically 20 to 30% too narrow, by our tests."], "values": {"trapping_energy_eV": 0.0}, "structure": {"cell": {"a": 8.061, "b": 4.034, "c": 13.656}, "sites": [["La", "4c", 0.0942, 0.25, 0.1692], ["In", "4c", 0.3387, 0.25, 0.9414], ["S", "4c", 0.1824, 0.25, 0.783], ["S", "4c", 0.3491, 0.25, 0.5118], ["S", "4c", 0.4756, 0.25, 0.1151]], "relaxed_in": "r²SCAN", "starting_structure": "a calculated one from the Open Quantum Materials Database"}, "ground_state": {"method": "r²SCAN", "program": "our DFT code", "energy_above_hull_meV_per_atom": 20, "magnetic_order": "none"}, "notes_on_the_results": {"notes": ["The supercell has 80 atoms, and its images lie 11.4 Å apart. In that cell, at one mean-value k-point, away from Γ, VASP relaxed three starting distortions with PBEsol, in which none bound the electron, and then the likeliest of them with r²SCAN. In r²SCAN, at that k-point, the undistorted cell's lowest empty orbital is 48% on La, 28% on In and 24% on S, counting only what lies within spheres about the atoms, which would miss much of it if it is s-like.", "No self-trapped electron was found. From the likeliest starting structure it spread too far to count as localised in both functionals, even when the forces that it exerts on the atoms were artificially increased. So the trapping energy is given as 0. A large polaron, wider than the cell, isn't ruled out.", "A starting distortion around a single atom was calculated for In and La, and for no other element. Much of the conduction-band bottom lies on La, whose 4f levels r²SCAN puts too low, so the result is less certain than usual."]}, "run_times": {"this_property": ["Our DFT code, r²SCAN single point (20 atoms, 24 k-points): 8 s on 4 vCPUs (AMD EPYC 9R45).", "Our DFT code, r²SCAN DFPT Γ-point phonons, permittivity and Born charges with their ground state (20 atoms, 36 k-points, further k-points of its own for the field's response): 98 s on 16 vCPUs (AMD EPYC).", "pydefect, finite-size charge corrections, 2 runs: 3 to 4 s each on 4 vCPUs (AMD EPYC)."]}}